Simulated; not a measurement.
{"formula": "Tl4Ta2S11", "space_group": "P-1", "property": "an insulator's quasiparticle gap, as photoemission measures it", "method": {"name": "G₀W₀, starting from the crystal as relaxed in r²SCAN+rVV10", "program": "dft", "settings": {"start": "r²SCAN"}, "as_run": ["G₀W₀ from r²SCAN, by the DFT code, on the structure that r²SCAN+rVV10 relaxed in the DFT code, with the screening's full dependence on frequency and without spin–orbit coupling or phonons."], "by_quantity": ["band gap, least direct gap: G₀W₀ from r²SCAN"], "in_general": "One step of many-body perturbation theory corrects a starting functional's band edges for screened exchange and correlation. Excitons, phonons and spin–orbit coupling, which usually lower absorption edges, are left out. Started from r²SCAN it averaged 0.1 eV above 24 simple solids' measured gaps, and started from HSE06 0.3, scattering by 0.2. From r²SCAN, shallow filled d levels left gaps too narrow, by 1.4 eV in CuCl and 0.5 in ZnO, probably partly because our basis is incomplete. The DFT code calculates the quasiparticle levels. Our own scripts extrapolate them in plane waves and k-points, interpolate the corrections onto the crystal's denser bands, and for heavy atoms may estimate spin–orbit coupling from its effect in r²SCAN."}, "notes": ["G₀W₀ from r²SCAN, by the DFT code, on the structure that r²SCAN+rVV10 relaxed in the DFT code, with the screening's full dependence on frequency and without spin–orbit coupling or phonons."], "caution": "Some of these results are doubtful; see the notes after them.", "values": {"band_gap_by_G₀W₀_from_r²SCAN_in_eV": 2.44, "least_direct_gap_by_G₀W₀_from_r²SCAN_in_eV": 2.49, "excess_of_the_least_direct_gap_over_the_band_gap_by_G₀W₀_from_r²SCAN_in_eV": 0.05}, "structure": {"cell": {"a": 7.716, "b": 8.872, "c": 13.251, "alpha": 73.02, "beta": 88.76, "gamma": 85.9}, "sites": [["Tl", "2i", 0.0035, 0.278, 0.3834], ["Tl", "2i", 0.2494, 0.5902, 0.9169], ["Tl", "2i", 0.2819, 0.0278, 0.9316], ["Tl", "2i", 0.4347, 0.2391, 0.522], ["Ta", "2i", 0.1644, 0.8887, 0.3105], ["Ta", "2i", 0.3824, 0.631, 0.198], ["S", "2i", 0.0295, 0.3208, 0.616], ["S", "2i", 0.0966, 0.9337, 0.7484], ["S", "2i", 0.1028, 0.5589, 0.1532], ["S", "2i", 0.1081, 0.8003, 0.1318], ["S", "2i", 0.1322, 0.1381, 0.1693], ["S", "2i", 0.2296, 0.9593, 0.4571], ["S", "2i", 0.2307, 0.5989, 0.3903], ["S", "2i", 0.3826, 0.5156, 0.685], ["S", "2i", 0.4583, 0.3467, 0.257], ["S", "2i", 0.4666, 0.8675, 0.2465], ["S", "2i", 0.4813, 0.2994, 0.9636]], "relaxed_in": "r²SCAN+rVV10", "starting_structure": "a measured one from the Crystallography Open Database"}, "notes_on_the_results": {"notes": ["Band gap by G₀W₀: 2.44 eV, indirect, from a point near k = (−0.16, 0.21, 0.04) to the zone-boundary point k = (0, 0, 0.5). The least direct gap is 2.49 eV, at a point near k = (−0.2, 0.38, 0.38). Other k-points, in another valley or along a flat band, lie so near an edge in energy that whether the gap is direct is too close to tell. Taken at face value, the conduction band is about as high at a point near k = (−0.22, 0.44, 0.49) as at the zone-boundary point k = (0, 0, 0.5). Here k is in the reciprocal axes of the conventional cell.", "In r²SCAN without rVV10, G₀W₀'s two edge states lie 1.60 eV apart. With bare exact exchange in place of r²SCAN's exchange and correlation they would lie 8.0 eV apart, so screening takes back 5.6 eV. The quasiparticles' weights Z are 0.75 at the top and 0.76 at the bottom.", "Convergence: 8 k-points, with the screening and the empty bands cut off at 100 eV, give an unconverged 2.41 eV. Extrapolating the mesh, from 4 and 8 points, changes that by −0.01 eV. Extrapolating the basis, by runs with harder PAW files and cutoffs of up to 260 eV on a coarser mesh, and by a remainder that is fitted to higher cutoffs in small cells, changes it by +0.04 eV. An edge lies between the mesh's points, where the correction is interpolated. The numerical error is about ±0.06 eV, mostly from the basis.", "Spin–orbit coupling narrows r²SCAN's gap by 0.05 eV, and with its effect on each edge G₀W₀ would give about 2.39 eV."], "on_the_method": {"caveats": ["An edge lies between the mesh's points, where the correction is interpolated. The numerical error is about ±0.06 eV, mostly from the basis."], "uncertainty_of_the_calculation": {"band gap": "0.06 eV"}}}, "run_times": {"this_calculation": ["G₀W₀@r²SCAN quasiparticle energies with their ground state, 3 runs (34 atoms): from 52 s (1 k-point, 2,318 bands, 105 eV screening cutoff) to 1.7 min (1 k-point, 4,369 bands, 165 eV screening cutoff) on 16 vCPUs (Intel Xeon), summing to 3.4 min.", "G₀W₀@r²SCAN quasiparticle energies with their ground state, 2 runs (34 atoms): 66 s (8 k-points, 2,109 bands, 100 eV screening cutoff) and 3.6 min (1 k-point, 8,442 bands, 260 eV screening cutoff) on 60 vCPUs (AMD EPYC).", "G₀W₀@r²SCAN quasiparticle energies with their ground state (34 atoms, 1 k-point, 2,109 bands, 100 eV screening cutoff): 30 s on 4 vCPUs (AMD EPYC).", "r²SCAN+rVV10 single point with band energies, 2 runs (34 atoms, 18 k-points): 14 s (bands at 3 k-points) and 15 s (bands at 5 k-points) on 16 vCPUs (Intel Xeon).", "r²SCAN single point, 2 runs (34 atoms): 11 s (18 k-points) and 39 s (60 k-points) on 16 vCPUs (Intel Xeon).", "r²SCAN single point with band energies, 5 runs (34 atoms, 18 k-points): from 13 s (bands at 4 k-points) to 44 s (bands at 83 k-points) on 16 vCPUs, summing to 2.6 min.", "r²SCAN+SOC single point with band energies (34 atoms, 18 k-points, with a search for the band edges over many further k-points): 71 s on 16 vCPUs (Intel Xeon).", "Together these used 7.0 vCPU-hours."]}}